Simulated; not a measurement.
{"formula": "Sc3ZnC", "space_group": "Pm-3m", "property": "relaxed structure and formation energy", "method": {"name": "r²SCAN", "program": "dft", "known_error": "On alloys and other crystals with few anions or none in our tests, it missed measured formation enthalpies by 0.05 eV per atom and volumes by 1.5% on average. Its competing phases and elements may have used one too. Put on one zero, their energies agreed within 0.13 meV per atom in nine of ten, but about one magnetic run in fifty ended in another state."}, "notes": ["A learned potential took the relaxation's first steps, and DFT finished it. No distortion of lower symmetry was looked for, except any that an order of spins or orbitals brings, so the crystal may be unstable against one.", "The hull is built from a list of measured and predicted phases of these elements, in the same method. Most of those were relaxed by a learned potential and then loosely by DFT, which in a few left the potential's cell as it was.", "In our tests the cohesive energies of 22 transition metals missed by 0.4 eV per atom on average, and a compound carries its elements' errors in proportion.", "The states at the Fermi level are averaged over about 0.1 eV."], "caution": "Some of these results are doubtful; see the notes after them.", "values": {"formation_energy_eV_per_atom": -0.518, "energy_above_hull_meV_per_atom": 9, "cohesive_energy_eV_per_atom": 4.75, "band_gap_eV": 0.0, "states_at_fermi_level_per_eV_per_atom": 0.59, "unenhanced_sommerfeld_coefficient_mJ_per_K2_per_mol_of_atoms": 1.39, "density_g_per_cm3": 3.89, "volume_Å3_per_atom": 18.14, "magnetic_order": "ferromagnetic", "kind_of_order_is_decided_in_this_method": true, "net_moment_μB_per_formula_unit": 0.88, "dimensions_of_bonding": 3, "is_polar": false, "nearest_neighbours_Å": {"Sc–C": 2.25, "Sc–Zn": 3.18}, "neighbours": {"Sc": "2 C at 2.25 Å (180° apart), 8 Sc at 3.18 Å and 4 Zn at 3.18 Å", "Zn": "12 Sc at 3.18 Å [cuboctahedron]", "C": "6 Sc at 2.25 Å [CSc₆ octahedron]"}, "lowest_mixture_of_other_formulas": [{"formula": "Sc2C", "space_group": "R-3m", "share_of_atoms": 0.6, "formation_energy_eV_per_atom": -0.579, "structure_is_by_analogy": true}, {"formula": "ScZn", "space_group": "Pm-3m", "share_of_atoms": 0.4, "formation_energy_eV_per_atom": -0.407, "structure_is_from": "the Materials Project"}], "energy_above_that_mixture_meV_per_atom": -8}, "structure": {"cell": {"a": 4.493}, "sites": [["Sc", "3c", 0, 0.5, 0.5], ["Zn", "1a", 0, 0, 0], ["C", "1b", 0.5, 0.5, 0.5]], "relaxed_in": "r²SCAN", "before_relaxation": {"source": "a calculated one from the Open Quantum Materials Database", "space_group": "Pm-3m", "cell": {"a": 4.503}, "sites": [["Sc", "3c", 0, 0.5, 0.5], ["Zn", "1a", 0, 0, 0], ["C", "1b", 0.5, 0.5, 0.5]]}}, "notes_on_the_results": {"notes": ["The formation energy is relative to hcp Sc (ferromagnetic in r²SCAN, unlike the real metal; the moments lower it by about 40 meV per atom), hcp Zn and graphite.", "The crystal lies 9 meV per atom above another structure of this formula, one from OQMD in space group Imma. That structure has a formation energy of −0.528 eV per atom and 17.9 Å³ per atom, and is listed with 10 atoms in its primitive cell. On its own mesh of k-points, that structure's gap is zero in r²SCAN.", "DFT often gives a metal weak moments that the real one lacks, so this one's may not be real."]}, "run_times": {"relaxation_and_ground_state": ["The learned potential PET-MAD, first guess at the structure, which DFT may not use (5 atoms): 15 s on 4 vCPUs (AMD EPYC).", "r²SCAN single point, 9 runs: from 4 s (5 atoms, 500 k-points, light settings) to 26 s (10 atoms, 250 k-points, spin-polarised, light settings) on 4 vCPUs (AMD EPYC), summing to 95 s.", "r²SCAN relaxation (5 atoms, 500 k-points, spin-polarised, 4 steps): 10 s on 4 vCPUs (AMD EPYC).", "r²SCAN single point (10 atoms, 216 k-points, spin-polarised, light settings): 23 s on 4 vCPUs (AMD EPYC).", "r²SCAN single point with band energies (5 atoms, 11×11×11 k-mesh, bands at 118 k-points, spin-polarised): 18 s on 4 vCPUs (AMD EPYC).", "Together these used 11 vCPU-minutes."]}}